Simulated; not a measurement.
{"formula": "Lu2Ti2O7", "space_group": "Fd-3m", "property": "infrared spectrum", "method": {"name": "r²SCAN, from the harmonic vibrations at Γ and the Born charges", "program": "dft", "known_error": "In our tests of r²SCAN on 200 measured infrared and Raman lines of 41 crystals, half of the frequencies were within 1.6% and nine in ten within 7%, soft ones worst, but no intensity was compared with a measurement."}, "notes": ["By symmetry, the optical modes are A1g + Eg + 4T2g, seen in Raman spectra alone; 7T1u, seen in infrared spectra alone; and 3A2u + 3Eu + 2T1g + 4T2u, seen in neither.", "The remaining notes are on the crystal's structure and ground state.", "A real form can lie above another if it is made at high pressure or temperature. DFT can also misrank two forms, as r²SCAN puts rutile above anatase, and hcp Co above bcc.", "In a wide-gap oxide of Ti, V, Nb, Ta, Mo or W, the gap in r²SCAN is typically 0 to 15% below the measured edge of absorption, by our tests."], "caution": "Some of these results are doubtful; see the notes after them.", "structure": {"origin_choice": 2, "cell": {"a": 9.999}, "sites": [["Lu", "16c", 0, 0, 0], ["Ti", "16d", 0.5, 0.5, 0.5], ["O", "8a", 0.125, 0.125, 0.125], ["O", "48f", 0.4179, 0.125, 0.125]], "relaxed_in": "r²SCAN", "starting_structure": "a calculated one from the Materials Project"}, "values": {"infrared_active_lines": 7, "strongest_line_cm-1": 375, "its_intensity_km_per_mol": 5356, "total_intensity_km_per_mol": 18839, "highest_polar_longitudinal_frequency_cm-1": 729, "lines": [{"frequency_cm-1": -18, "symmetry": "T2u", "relative_intensity": null, "raman_active": false, "kinetic_energy": "Lu 94%"}, {"frequency_cm-1": 57, "symmetry": "T1u", "relative_intensity": 69, "raman_active": false, "kinetic_energy": "Ti 85%"}, {"frequency_cm-1": 79, "symmetry": "T1u", "relative_intensity": 81, "raman_active": false, "kinetic_energy": "Lu 66%, O 34%"}, {"frequency_cm-1": 149, "symmetry": "T1u", "relative_intensity": 66, "raman_active": false, "kinetic_energy": "O 61%, Lu 35%"}, {"frequency_cm-1": 219, "symmetry": "T1u", "relative_intensity": 27, "raman_active": false, "kinetic_energy": "O 83%"}, {"frequency_cm-1": 375, "symmetry": "T1u", "relative_intensity": 100, "raman_active": false, "kinetic_energy": "Ti 66%, O 32%", "motion": "stretches Ti–O"}, {"frequency_cm-1": 547, "symmetry": "T1u", "relative_intensity": 7, "raman_active": false, "kinetic_energy": "O 74%, Ti 25%", "motion": "stretches Ti–O"}, {"frequency_cm-1": 802, "symmetry": "T2g", "relative_intensity": null, "raman_active": true, "kinetic_energy": "O 100%", "motion": "stretches Ti–O"}], "all_absorbing_lines_cm-1": [57, 79, 149, 219, 375, 434, 547], "their_relative_intensities": [69, 81, 66, 27, 100, 0, 7]}, "ground_state": {"method": "r²SCAN", "program": "dft", "energy_above_hull_meV_per_atom": 19, "magnetic_order": "none"}, "notes_on_the_results": {"notes": ["The second strongest line, at 79 cm⁻¹, is 81% as strong as the strongest, so a small error could make them change places.", "The Born charges, as means over directions and each element's atoms, are 3.93 for Lu, 6.51 for Ti and −2.98 for O. A flat surface's strongest phonon polariton, at which the permittivity is −1, lies at 681 cm⁻¹.", "The lines are at their harmonic, transverse frequencies, and a negative one is imaginary. Stability away from Γ wasn't calculated. Only some are described one by one, mostly the strongest. Intensities are areas, averaged over directions and for a mole of the formula as it's written. A relative one has the largest as 100, and is null where symmetry forbids the line. Only the main shares of the kinetic energy are given. A line with no motion named may still stretch bonds.", "The lowest vibration at Γ, at 18i cm⁻¹, is too near zero to tell whether the crystal would distort.", "The remaining notes are on the crystal's structure and ground state.", "The crystal lies 19 meV per atom above another structure of this formula, one built by analogy with a form of Tb₂Ti₂O₇, in space group P2_1."]}, "run_times": {"this_property": ["r²SCAN DFPT Γ-point phonons, permittivity and Born charges with their ground state (22 atoms, 4×4×4 k-mesh, 6×6×6 k-mesh for the field's response in a reduced basis): 12 min on 16 vCPUs (AMD EPYC)."]}}